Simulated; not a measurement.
{"formula": "CaWO4", "space_group": "P2/c", "property": "elastic stiffness", "method": {"name": "r²SCAN, from the stresses under strains of about 1% with the atoms relaxed, at 0 K", "program": "dft", "known_error": "In our tests of r²SCAN on semiconductors and insulators without moments, the bulk modulus was typically 6% from the measured one (167 crystals), and the shear modulus 4%, mostly too high (57)."}, "notes": ["The constants are the independent ones, in Voigt's notation, with x along a and y in the plane of a and b.", "The first three moduli are a polycrystal's, as Hill's means of Reuss's and Voigt's bounds, and they give the sound speeds and the Debye temperature. The hydrostatic bulk modulus is a single crystal's, in the limit of zero pressure. The minimum conductivity is Cahill's estimate of what vibrations alone would carry in the same solid fully disordered, at high temperature, and isn't the crystal's.", "An elastically stable crystal can still have unstable vibrations.", "The values leave out spin–orbit coupling.", "The remaining notes are on the crystal's structure and ground state.", "In a wide-gap oxide of Ti, V, Nb, Ta, Mo or W, the gap in r²SCAN is typically 0 to 15% below the measured edge of absorption, by our tests."], "caution": "Some of these results are doubtful; see the notes after them.", "structure": {"cell": {"a": 5.161, "b": 5.713, "c": 5.189, "beta": 94.28}, "sites": [["Ca", "2e", 0, 0.2209, 0.25], ["W", "2f", 0.5, 0.6844, 0.25], ["O", "4g", 0.2647, 0.1157, 0.6121], ["O", "4g", 0.2901, 0.4169, 0.0164]], "relaxed_in": "r²SCAN", "starting_structure": "a guess, made by putting other elements into another crystal's structure, and relaxing or resizing it with learned potentials"}, "values": {"bulk_modulus_GPa": 83.7, "shear_modulus_GPa": 36.1, "young_modulus_GPa": 94.7, "poisson_ratio": 0.31, "elastically_stable": true, "elastic_constants_GPa": {"C11": 188, "C12": 43.5, "C13": 97.3, "C22": 102, "C23": 65.0, "C33": 236, "C44": 44.8, "C55": 56.9, "C66": 30.1, "C15": -5.2, "C25": -43.3, "C35": 9.5, "C46": -26.0}, "density_g_per_cm3": 6.27, "hydrostatic_bulk_modulus_GPa": 63.2, "bulk_modulus_bounds_GPa": [63.2, 104], "shear_modulus_bounds_GPa": [24.5, 47.7], "universal_anisotropy_index": 5.4, "bulk_over_shear_modulus": 2.32, "young_moduli_along_x_y_z_GPa": [144, 46.5, 139], "linear_compressibilities_along_x_y_z_per_TPa": [3.09, 14.1, -1.37], "longitudinal_sound_speed_km_per_s": 4.59, "transverse_sound_speed_km_per_s": 2.4, "mean_sound_speed_km_per_s": 2.68, "debye_temperature_K": 342, "minimum_lattice_thermal_conductivity_W_per_m_K": 0.96}, "measured": ["Measured on CaWO4 (tetragonal, I41/a): Debye temperature 349.1 K (293 K, from elastic constants, Hill average of measured adiabatic single-crystal elastic constants).", "Measured on CaWO4 (tetragonal, I41/a): Debye temperature 349.5 K (293 K, from elastic constants, Hill average of single-crystal elastic constants).", "Measured on CaWO4 (tetragonal, I41/a): Debye temperature 349.5 K (293 K, from elastic constants, Hill average of measured adiabatic single-crystal elastic constants).", "Measured on CaWO4 (tetragonal, I41/a): Poisson's ratio 0.31 (293 K, Hill average of single-crystal elastic constants).", "Measured on CaWO4 (tetragonal, I41/a): Poisson's ratio 0.299 (293 K, Hill average of single-crystal elastic constants).", "Measured on CaWO4 (I41/a): Young's modulus 96 GPa.", "Measured on CaWO4 (I41/a): bulk modulus 78 GPa.", "Measured on CaWO4 (scheelite, I41/a): bulk modulus 77 GPa (powder, high-pressure X-ray diffraction).", "Measured on CaWO4 (scheelite, I41/a): bulk modulus 74 GPa (powder, ADXRD in diamond-anvil cell).", "Measured on CaWO4 (scheelite, I41/a): density 6.119 g/cm³ (single crystal, 298 K).", "Measured on CaWO4 (scheelite, I41/a): density 6.1 g/cm³ (specific gravity).", "Measured on CaWO4 (I41/a): density 6.12 g/cm³ (293 K).", "Measured on CaWO4 (tetragonal, I41/a): longitudinal speed of sound 4.616 km/s (293 K, Hill average of single-crystal elastic constants).", "Measured on CaWO4 (tetragonal, I41/a): longitudinal speed of sound 4.616 km/s (293 K, Hill average of measured adiabatic single-crystal elastic constants).", "Measured on CaWO4 (tetragonal, I41/a): longitudinal speed of sound 4.697 km/s (293 K, Hill average of measured adiabatic single-crystal elastic constants).", "Measured on CaWO4 (tetragonal, I41/a): shear modulus 37.41 GPa (293 K, Hill average of measured adiabatic single-crystal elastic constants).", "Measured on CaWO4 (tetragonal, I41/a): shear modulus 37.18 GPa (295 K, Hill average of single-crystal elastic constants).", "Measured on CaWO4 (tetragonal, I41/a): transverse speed of sound 2.466 km/s (293 K, Hill average of single-crystal elastic constants).", "Measured on CaWO4 (tetragonal, I41/a): transverse speed of sound 2.472 km/s (293 K, Hill average of single-crystal elastic constants).", "Measured on CaWO4 (tetragonal, I41/a): transverse speed of sound 2.465 km/s (295 K, Hill average of measured adiabatic single-crystal elastic constants)."], "ground_state": {"method": "r²SCAN", "program": "dft", "energy_above_hull_meV_per_atom": 33, "magnetic_order": "none"}, "notes_on_the_results": {"notes": ["The crystal is so anisotropic that its polycrystal's moduli are only a rough guide.", "The remaining notes are on the crystal's structure and ground state.", "The crystal lies 33 meV per atom above another structure of this formula, a measured one (COD 9009627) in space group I4_1/a."]}, "run_times": {"this_property": ["r²SCAN relaxation in a fixed cell for the elastic constants, 9 runs (12 atoms, 126 k-points): from 6 s (1 step) to 16 s (6 steps) on 16 vCPUs (AMD EPYC), summing to 1.8 min."]}}